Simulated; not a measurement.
{"formula": "Cu2ZnSnS4", "space_group": "P-42c", "property": "Seebeck coefficient against doping and temperature", "of": {"carriers": "electrons"}, "method": {"name": "Boltzmann equation at a constant relaxation time, on r²SCAN's bands with spin–orbit coupling", "program": "The DFT code and BoltzTraP2 26.3.1", "known_error": "In our tests on 18 doped crystals with gaps under 1 eV in r²SCAN, it missed 76 measured coefficients by 24 μV/K in the median, and nine in ten by under 100. Our checks add no k-points between the lines that a note describes, so a value can occasionally be off by several times what they show, above all where many bands cross near an edge, as in a supercell."}, "notes": ["The undoped values hang on the gap, and the coefficient above all on the assumption that electrons and holes have the same relaxation time. At 300 K they hold only for a perfect crystal, since a real one's defects can outnumber so few carriers.", "Each mass is that of one parabolic band with as many electrons and the same conductivity or Seebeck coefficient. Those are of the electrons alone, and count the undoped crystal's own among them.", "The values without an axis are for grains of all orientations side by side.", "While one sign of carrier conducts, the coefficient depends on how the relaxation time changes with energy, and not on its length. The second set of values has scattering in proportion to the density of states, which in doped crystals missed measurements by more, nearly always falling short, and sometimes had the wrong sign.", "Doping only moves the Fermi level in the static crystal's bands, which is crude at 10²¹ per cm³. Phonon drag and polarons are left out, and whether the crystal can be so doped or so heated isn't calculated.", "The remaining notes are on the crystal's structure and ground state.", "r²SCAN puts Cu's and Ag's filled d levels too high, so such a compound's gap is typically 0.6 to 1.1 eV too narrow, and can close."], "caution": "Some of these results are doubtful; see the notes after them.", "structure": {"cell": {"a": 5.414, "c": 10.822}, "sites": [["Cu", "2b", 0.5, 0, 0.25], ["Cu", "2e", 0, 0, 0], ["Zn", "2f", 0.5, 0.5, 0], ["Sn", "2d", 0, 0.5, 0.25], ["S", "8n", 0.235, 0.2571, 0.6209]], "relaxed_in": "r²SCAN", "starting_structure": "a calculated one from the Open Quantum Materials Database"}, "values": {"net_doping_per_cm3": [1e+18, 1e+19, 1e+20, 1e+21], "seebeck_coefficient_microvolt_per_K": {"300 K": [-232, -86, -41, null], "600 K": [-312, -162, -89, null], "900 K": [-194, -220, -137, null]}, "seebeck_coefficient_with_scattering_by_density_of_states_microvolt_per_K": {"300 K": [-174, -38, 29, null], "600 K": [-254, -88, 21, null], "900 K": [-214, -133, -1, null]}, "seebeck_coefficient_by_axis_microvolt_per_K": {"a": {"300 K": [-232, -87, -44, null], "600 K": [-313, -164, -95, null], "900 K": [-197, -226, -148, null]}, "c": {"300 K": [-230, -85, -37, null], "600 K": [-309, -158, -75, null], "900 K": [-187, -208, -112, null]}}, "conductivity_over_relaxation_time_1e18_per_ohm_m_s": {"300 K": [0.19, 1.6, 8.6, null], "600 K": [0.17, 1.4, 8.1, null], "900 K": [0.49, 1.2, 7.1, null]}, "conductivity_over_relaxation_time_by_axis_1e18_per_ohm_m_s": {"a": {"300 K": [0.19, 1.6, 8.8, null], "600 K": [0.17, 1.4, 8.4, null], "900 K": [0.5, 1.2, 7.5, null]}, "c": {"300 K": [0.2, 1.6, 8.2, null], "600 K": [0.17, 1.4, 7.4, null], "900 K": [0.48, 1.2, 6.3, null]}}, "undoped_seebeck_coefficient_microvolt_per_K": {"300 K": -548, "600 K": -258, "900 K": -169}, "undoped_seebeck_coefficient_with_scattering_by_density_of_states_microvolt_per_K": {"300 K": -748, "600 K": -356, "900 K": -226}, "undoped_seebeck_coefficient_by_axis_microvolt_per_K": {"a": {"300 K": -560, "600 K": -257, "900 K": -172}, "c": {"300 K": -526, "600 K": -260, "900 K": -164}}, "undoped_conductivity_over_relaxation_time_1e18_per_ohm_m_s": {"300 K": 0.00023, "600 K": 0.057, "900 K": 0.44}, "undoped_conductivity_over_relaxation_time_by_axis_1e18_per_ohm_m_s": {"a": {"300 K": 0.00022, "600 K": 0.057, "900 K": 0.45}, "c": {"300 K": 0.00024, "600 K": 0.057, "900 K": 0.43}}, "undoped_carriers_of_each_sign_per_cm3": {"300 K": 980000000000000.0, "600 K": 3.1e+17, "900 K": 3.1e+18}, "fermi_level_above_the_conduction_band_bottom_eV": {"300 K": [0.0, 0.11, 0.36, null], "600 K": [-0.06, 0.08, 0.32, null], "900 K": [-0.07, 0.03, 0.27, null]}, "conductivity_mass_in_electron_masses": {"300 K": [0.15, 0.18, 0.33, null], "600 K": [0.18, 0.2, 0.35, null], "900 K": [0.24, 0.26, 0.4, null]}, "seebeck_mass_in_electron_masses": {"300 K": [0.13, 0.14, 0.3, null], "600 K": [0.14, 0.16, 0.34, null], "900 K": [0.19, 0.21, 0.39, null]}, "highest_power_factor_over_relaxation_time_1e10_W_per_m_K2_s": {"300 K": 3.9, "600 K": 13, "900 K": 23}, "doping_at_that_power_factor_per_cm3": {"300 K": 3e+20, "600 K": 4e+20, "900 K": 6e+20}, "seebeck_coefficient_at_that_power_factor_microvolt_per_K": {"300 K": -44, "600 K": -77, "900 K": -100}, "with_a_coefficient_of_at_least_100_microvolt_per_K": {"highest_power_factor_over_relaxation_time_1e10_W_per_m_K2_s": {"300 K": 1.3, "600 K": 4.2}, "doping_at_that_power_factor_per_cm3": {"300 K": 4e+18, "600 K": 4e+19}, "seebeck_coefficient_at_that_power_factor_microvolt_per_K": {"300 K": -134, "600 K": -101}}, "gap_of_these_bands_eV": 0.44}, "ground_state": {"method": "r²SCAN", "program": "dft", "energy_above_hull_meV_per_atom": 3, "magnetic_order": "none"}, "notes_on_the_results": {"notes": ["The undoped crystal's own electrons and holes change the coefficient by 10 μV/K or more up to 10¹⁸ per cm³ at 600 K and up to 10¹⁹ at 900 K, and the second set's often at heavier doping and lower temperature too. Those values hang on the gap, and on giving electrons and holes the same relaxation time. r²SCAN usually makes a gap too narrow. HSE06 gives these bands a gap of 1.28 eV.", "The bands have a gap of 0.44 eV, against a gap of 0.45 eV without spin–orbit coupling.", "Within 0.3 eV of their bottom, the conduction bands have minima at Γ (one valley).", "The sums count the calculated bands' states within 1.2 eV of the band edges, with BoltzTraP2's limit on the Fermi function's argument (fd._FD_XMAX) set to 60. For the second set, our script finds the mean squared velocity at each energy in bins of 0.005 meV, on up to eight randomly shifted k-meshes.", "BoltzTraP2 interpolated the bands from 572 k-points that symmetry leaves distinct, and misses further points near the edges by about 1 meV. The crystal's lattice planes lie up to 10.8 Å apart, so each k-point near a band edge was put on a line of 16 across the zone, at right angles to those planes. As a check, the sums were repeated with lines of half as many, and with a Fourier series that is smoother from one line to the next, each time with other random shifts. That changes the given tables of Seebeck coefficients and conductivities by 5% or less, with a coefficient's size taken as at least 86 μV/K and at most 500.", "A null Seebeck coefficient at one doping is where the Fermi level would lie over 0.5 eV beyond the gap, which wasn't calculated.", "The highest power factor is sought among the dopings of 10¹⁷ to 10²¹ per cm³ that give the coefficient the carriers' own sign, and leave the Fermi level within 0.5 eV of the gap. At 300, 600 and 900 K it is still rising at one of those limits. At 300 and 600 K its coefficient is under 100 μV/K in size, so the carriers' own conduction of heat would leave a poor thermoelectric."]}, "run_times": {"this_property": ["r²SCAN+SOC single point with band energies, 4 runs (16 atoms, 64 k-points): from 27 s (bands at 21 k-points) to 69 s (bands at 73 k-points) on 16 vCPUs (AMD EPYC), summing to 3.2 min.", "r²SCAN+SOC single point with band energies, 2 runs (16 atoms, 64 k-points): 4.9 min (bands at 206 k-points) and 6.2 min (bands at 205 k-points) on 16 vCPUs (Intel Xeon).", "BoltzTraP2, band interpolation and Boltzmann transport, 3 runs (16 atoms, 22 bands): from 24 s (572 irreducible k-points) to 32 s (347 irreducible k-points) on 4 vCPUs (AMD EPYC), summing to 86 s.", "BoltzTraP2, band interpolation and search for valleys (16 atoms, 22 bands, 167 irreducible k-points): 7 s on 4 vCPUs (AMD EPYC).", "Together these used 3.9 vCPU-hours."]}}